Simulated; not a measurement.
{"formula": "Ru2TiGe", "space_group": "P4/mmm", "property": "electric field gradients and quadrupole couplings", "method": {"name": "r²SCAN", "program": "dft", "known_error": "In our tests on 74 crystals, 83 quadrupole couplings of various elements lay typically 10% from the measured ones, and within 25% four times in five, though small ones can be far off."}, "notes": ["The gradients are for atoms at rest. Vzz is the tensor's principal value of largest size. A coupling is the size of eQVzz/h, for the isotope's tabulated quadrupole moment Q (Stone, IAEA, INDC(NDS)-0833, 2021)."], "caution": "Some of these results are doubtful; see the notes after them.", "structure": {"cell": {"a": 4.226, "c": 3.091}, "sites": [["Ru", "2e", 0, 0.5, 0.5], ["Ti", "1a", 0, 0, 0], ["Ge", "1c", 0.5, 0.5, 0]], "relaxed_in": "r²SCAN", "starting_structure": "a calculated one from the Open Quantum Materials Database"}, "values": {"sites": {"Ru": {"Vzz_1e21_V_per_m2": 3.91, "asymmetry": 0.59, "isotope": "101Ru", "quadrupole_coupling_size_MHz": 43.5, "highest_NQR_line_MHz": 12.3}, "Ti": {"Vzz_1e21_V_per_m2": -2.67, "asymmetry": 0.0, "Vzz_axis": "along c", "isotope": "49Ti", "quadrupole_coupling_size_MHz": 16.0, "highest_NQR_line_MHz": 3.42}, "Ge": {"Vzz_1e21_V_per_m2": 5.08, "asymmetry": 0.0, "isotope": "73Ge", "quadrupole_coupling_size_MHz": 24.1, "highest_NQR_line_MHz": 4.01}}}, "ground_state": {"method": "r²SCAN", "program": "dft", "energy_above_hull_meV_per_atom": 85, "magnetic_order": "none"}, "notes_on_the_results": {"notes": ["At Ru and Ge, a coarser mesh of k-points may change the gradient by up to a quarter, or by 0.04 × 10²¹ V/m² where it is small.", "The remaining notes are on the crystal's structure and ground state.", "The crystal lies 85 meV per atom above another structure of this formula, one from the Materials Project in space group Fm-3m."]}, "run_times": {"this_property": ["r²SCAN single point with electric field gradients (4 atoms, 18,050 k-points): 16 s on 16 vCPUs (AMD EPYC).", "r²SCAN single point with electric field gradients (4 atoms, 7,056 k-points): 20 s on 4 vCPUs (AMD EPYC).", "Together these used 5.6 vCPU-minutes."]}}